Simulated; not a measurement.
{"formula": "Hg3GeTe2F6", "space_group": "P-3m1", "property": "effective masses", "method": {"name": "r²SCAN+rVV10 without spin–orbit coupling or phonons, as the bare bands' conductivity masses, averaged over each edge's carriers at 300 K", "program": "The DFT code and BoltzTraP2 26.3.1", "known_error": "In our tests against HSE06 with spin–orbit coupling, r²SCAN's mean masses were 8% off for the electrons of 12 semiconductors and 13% off for the holes of nine, which were mostly too light."}, "notes": ["A carrier's mass is the harmonic mean over directions.", "The distance to the next band is the least at one k-point, among the states within 0.1 eV of the edge.", "Spin–orbit coupling on its heavy atoms can change the masses markedly.", "Coordinates of k are in the reciprocal axes of the conventional cell.", "The remaining notes are on the crystal's structure and ground state.", "The gap of a halide in r²SCAN+rVV10 is typically 25 to 35% too narrow, by our tests."], "caution": "The crystal's structure or ground state is in some doubt; see the notes after the results.", "values": {"electron_mass_mₑ": 0.53, "electron_masses_by_direction_mₑ": {"in the ab plane": 0.66, "along c": 0.38}, "electron_density_of_states_mass_mₑ": 0.81, "effective_density_of_conduction_states_at_300_K_per_cm3": 1.8e+19, "conduction_bottom_at": "near k = (0, 0, 0.08)", "distance_to_the_next_conduction_band_eV": 0.13, "hole_mass_mₑ": 1.5, "hole_masses_by_direction_mₑ": {"in the ab plane": 1.1, "along c": 5.4}, "hole_density_of_states_mass_mₑ": 4.6, "effective_density_of_valence_states_at_300_K_per_cm3": 2.5e+20, "valence_top_at": "M", "distance_to_the_next_valence_band_eV": 0.08}, "structure": {"cell": {"a": 7.661, "c": 4.661}, "sites": [["Hg", "3e", 0.5, 0, 0], ["Ge", "1b", 0, 0, 0.5], ["Te", "2d", "1/3", "2/3", 0.3149], ["F", "6i", 0.1121, 0.8879, 0.2802]], "relaxed_in": "r²SCAN+rVV10", "starting_structure": "a calculated one, made by putting other elements into a structure from the Materials Project or the Crystallography Open Database and relaxing it with the learned potential PET-OMat"}, "ground_state": {"method": "r²SCAN+rVV10", "program": "dft", "energy_above_hull_meV_per_atom": 47, "magnetic_order": "none"}, "notes_on_the_results": {"notes": ["The remaining notes are on the crystal's structure and ground state.", "The crystal lies 47 meV per atom above another structure of this formula, one from Alexandria in space group C2/m."]}, "run_times": {"this_property": ["r²SCAN+rVV10 single point with band energies (12 atoms, 36 k-points, bands at 31 k-points): 16 s on 4 vCPUs (Intel Xeon).", "r²SCAN+rVV10 single point with band energies, 5 runs (12 atoms, 36 k-points): from 15 s (bands at 211 k-points) to 34 s (bands at 320 k-points) on 16 vCPUs (Intel Xeon), summing to 2.0 min.", "BoltzTraP2, band interpolation and Boltzmann transport (12 atoms, 5 bands, 550 irreducible k-points): 13 s on 4 vCPUs (AMD EPYC).", "Together these used 34 vCPU-minutes."]}}